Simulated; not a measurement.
{"material": "amorphous Sn₀.₆Sc₀.₄O₁.₈ on 4H-SiC", "family": "amorphous insulators on GaN and silicon carbide", "design": {"channel": "4H-SiC", "host": "Sn", "guest": "Sc", "share": 0.4, "nitrogen": 0}, "what": "one cell of amorphous Sn₀.₆Sc₀.₄O₁.₈", "formula": "Sc16Sn24O72", "method": "Quenched from the melt with the learned potential PET-MAD, which also gave the vibrations, and relaxed with its cell in r²SCAN (our DFT code). The gap with vibrations is from one snapshot, so its difference from the gap at rest is noisy. A gap is at Γ. It passes over one filled level for every 20 anions, and up to as many empty ones that are spread over fewer than ten atoms. The optical permittivity is from r²SCAN in VASP.", "check_against_measurements": {"summary": "Barriers for holes were compared with 18 photoemission values from three groups, mostly of simple oxides on GaN. A change of insulator within one group's values was 0.63 eV off, against 1.03 eV for predicting no change, but among the metal oxides alone it was hardly better than predicting no change. Barriers for electrons failed the same check (1.6 eV off, no better than no change), and oxynitrides, the interface's own dipole and the other properties are unchecked.", "properties": {"barrier for holes": {"bar": "missed, with an error in a change of 0.63 eV, where 0.5 was allowed and predicting no change gives 1.03", "least_change_taken_as_resolved": "0.65 eV"}}, "failed": {"barrier for electrons": "an error in a change of 1.63 eV, against a bar of 0.50 and 1.60 for predicting no change"}}, "known_limit": "Against 12 measured cases on GaN and SiC, ten of this method's conduction edges were within about 0.8 eV, as often high as low. MgO's was about 3 eV too low, and that of an oxide of Al and Ti 1.5 eV too high. So a change in the barrier for electrons between insulators was no better than predicting none.", "caveats": ["By our own rule, a cell is partly crystallised if its cations' strongest Bragg peak is over half a perfect crystal's. Glassy ones have 0.15 to 0.4 of it, and some lie between.", "The hybrid's gaps of these glasses can miss those of real films by about 2 eV either way. Silica's is 9.9 eV against a measured 8.9 (Afanas'ev and Stesmans, 2000), and MgO's barriers on GaN are 2.3 eV for holes and 0.1 for electrons, against a measured 1.2 and 2.8 (Supardan and colleagues, 2019)."], "quench_ps": 13.8, "partly_crystallised": false, "density_g_cm3": 5.094, "optical_permittivity_zz": 3.918, "gap_ev": {"r2scan": 2.209, "hse06": 3.221, "dielectric_dependent_pbe0": 4.009, "dielectric_dependent_pbe0_with_vibrations": 3.778}, "cations": {"Sc": {"anions_around": 6.188, "median_bond_angstrom": 2.124}, "Sn": {"anions_around": 5.417, "median_bond_angstrom": 2.042}}, "largest_force_left_ev_angstrom": 0.045, "structure_from_learned_potential": {"lattice_angstrom": [[11.603, 0.0, 0.0], [0.0, 11.603, 0.0], [0.0, 0.0, 11.603]], "sites_fractional": [["O", 0.1688, 0.1189, 0.5801], ["O", 0.2708, 0.5989, 0.8161], ["O", 0.2561, 0.5167, 0.2899], ["Sn", 0.7564, 0.3194, 0.9376], ["Sc", 0.2811, 0.7255, 0.4758], ["O", 0.357, 0.0519, 0.7131], ["O", 0.5234, 0.9686, 0.8629], ["Sn", 0.4753, 0.9099, 0.4263], ["Sc", 0.8905, 0.6241, 0.2741], ["O", 0.9689, 0.3599, 0.6391], ["Sc", 0.2203, 0.9583, 0.6547], ["O", 0.75, 0.2182, 0.5669], ["O", 0.1792, 0.0044, 0.8397], ["Sc", 0.3785, 0.4075, 0.252], ["Sc", 0.3543, 0.465, 0.6979], ["Sc", 0.143, 0.3035, 0.6206], ["Sn", 0.1532, 0.2251, 0.1621], ["O", 0.5241, 0.1395, 0.0928], ["Sn", 0.5055, 0.6827, 0.2469], ["O", 0.1799, 0.4722, 0.6504], ["O", 0.9582, 0.871, 0.819], ["O", 0.5408, 0.0938, 0.4298], ["Sn", 0.135, 0.1603, 0.9007], ["Sn", 0.0373, 0.4705, 0.9928], ["O", 0.7345, 0.0157, 0.8232], ["O", 0.7544, 0.0054, 0.3239], ["O", 0.6267, 0.9413, 0.0621], ["Sc", 0.8829, 0.464, 0.7413], ["O", 0.3742, 0.9845, 0.2869], ["O", 0.347, 0.1543, 0.9224], ["O", 0.3556, 0.9403, 0.0607], ["O", 0.6277, 0.8626, 0.4944], ["O", 0.562, 0.7474, 0.7013], ["O", 0.7196, 0.7561, 0.8954], ["O", 0.0546, 0.6139, 0.2571], ["Sn", 0.8939, 0.3257, 0.4879], ["Sn", 0.7242, 0.1364, 0.4194], ["O", 0.0675, 0.9306, 0.5007], ["O", 0.7602, 0.4468, 0.5436], ["O", 0.9263, 0.4641, 0.3758], ["O", 0.9125, 0.3893, 0.9008], ["Sc", 0.3709, 0.2118, 0.7505], ["O", 0.8755, 0.7453, 0.4269], ["O", 0.7625, 0.6005, 0.721], ["O", 0.5655, 0.858, 0.2653], ["O", 0.6166, 0.672, 0.1114], ["Sn", 0.4436, 0.2333, 0.4905], ["Sn", 0.2159, 0.9378, 0.1918], ["O", 0.1853, 0.5492, 0.0443], ["O", 0.3406, 0.8904, 0.5307], ["Sn", 0.8951, 0.0047, 0.9023], ["O", 0.4733, 0.6395, 0.8882], ["O", 0.0441, 0.3328, 0.2295], ["O", 0.7606, 0.2999, 0.3509], ["O", 0.0828, 0.3008, 0.4526], ["Sc", 0.639, 0.4893, 0.1122], ["Sc", 0.6921, 0.7045, 0.577], ["O", 0.1287, 0.6288, 0.4675], ["Sc", 0.7405, 0.8437, 0.3554], ["O", 0.3635, 0.6224, 0.6066], ["O", 0.7766, 0.8266, 0.6692], ["Sn", 0.7336, 0.8033, 0.0644], ["O", 0.4692, 0.4315, 0.0814], ["O", 0.7329, 0.3383, 0.1082], ["O", 0.1522, 0.8109, 0.0981], ["O", 0.9708, 0.663, 0.6447], ["O", 0.5811, 0.2463, 0.9059], ["O", 0.2209, 0.7982, 0.3138], ["O", 0.5289, 0.5075, 0.2796], ["O", 0.5218, 0.2152, 0.6492], ["Sn", 0.1283, 0.6205, 0.7146], ["Sn", 0.6669, 0.4731, 0.3937], ["Sn", 0.3977, 0.7102, 0.7488], ["Sn", 0.6509, 0.8747, 0.7789], ["O", 0.3723, 0.6563, 0.1353], ["O", 0.5572, 0.3655, 0.476], ["Sc", 0.1029, 0.4742, 0.3667], ["Sn", 0.6406, 0.3423, 0.6371], ["O", 0.8046, 0.7623, 0.2127], ["Sc", 0.8679, 0.3738, 0.2126], ["O", 0.3554, 0.2778, 0.3576], ["Sc", 0.3529, 0.5434, 0.9747], ["O", 0.1115, 0.3052, 0.0039], ["O", 0.9198, 0.5086, 0.1109], ["O", 0.1978, 0.2534, 0.7744], ["Sc", 0.6233, 0.576, 0.8215], ["Sn", 0.4333, 0.2794, 0.0052], ["O", 0.976, 0.1397, 0.8503], ["Sn", 0.4905, 0.9838, 0.1604], ["O", 0.3116, 0.2875, 0.1359], ["O", 0.3118, 0.8426, 0.7917], ["O", 0.7886, 0.151, 0.9831], ["O", 0.7509, 0.3489, 0.7661], ["O", 0.3753, 0.3899, 0.8721], ["O", 0.7531, 0.5105, 0.2484], ["O", 0.3313, 0.316, 0.6037], ["Sn", 0.0738, 0.0992, 0.442], ["O", 0.6825, 0.4842, 0.9465], ["O", 0.5404, 0.4733, 0.7021], ["O", 0.1688, 0.7732, 0.6311], ["Sn", 0.201, 0.668, 0.1871], ["Sn", 0.6321, 0.0846, 0.9553], ["Sc", 0.8799, 0.7344, 0.7816], ["O", 0.9121, 0.1531, 0.434], ["O", 0.8615, 0.9143, 0.0405], ["O", 0.1526, 0.0827, 0.0666], ["Sn", 0.0248, 0.7635, 0.5093], ["O", 0.1448, 0.0814, 0.2842], ["O", 0.4333, 0.7325, 0.3919], ["O", 0.6608, 0.6456, 0.4178], ["O", 0.0106, 0.5767, 0.8426], ["Sn", 0.3456, 0.9801, 0.8859]]}, "structure_after_r2scan": {"lattice_angstrom": [[11.856, 0.254, 0.104], [0.254, 11.109, 0.213], [0.104, 0.213, 11.693]], "sites_fractional": [["O", 0.1425, 0.1012, 0.5921], ["O", 0.2698, 0.6013, 0.8143], ["O", 0.2458, 0.5156, 0.2927], ["Sn", 0.7685, 0.3145, 0.94], ["Sc", 0.272, 0.7272, 0.4732], ["O", 0.3615, 0.0443, 0.7136], ["O", 0.5272, 0.9632, 0.861], ["Sn", 0.4709, 0.9075, 0.4297], ["Sc", 0.8858, 0.6234, 0.2687], ["O", 0.9681, 0.3553, 0.6325], ["Sc", 0.225, 0.9559, 0.6704], ["O", 0.7472, 0.2194, 0.5721], ["O", 0.19, 0.9959, 0.856], ["Sc", 0.3784, 0.4165, 0.2427], ["Sc", 0.3377, 0.4606, 0.7032], ["Sc", 0.1397, 0.2956, 0.6229], ["Sn", 0.1629, 0.2333, 0.1668], ["O", 0.533, 0.1444, 0.0917], ["Sn", 0.4972, 0.6853, 0.2419], ["O", 0.1677, 0.4712, 0.6666], ["O", 0.9679, 0.8895, 0.7677], ["O", 0.5437, 0.1049, 0.4375], ["Sn", 0.1379, 0.1573, 0.9101], ["Sn", 0.0354, 0.4783, 0.0009], ["O", 0.7299, 0.017, 0.8045], ["O", 0.7522, 0.0123, 0.3241], ["O", 0.6382, 0.9416, 0.0625], ["Sc", 0.8957, 0.4659, 0.7473], ["O", 0.3807, 0.9918, 0.2866], ["O", 0.3617, 0.1452, 0.9261], ["O", 0.3728, 0.9267, 0.0674], ["O", 0.6229, 0.8746, 0.4955], ["O", 0.5671, 0.7381, 0.6902], ["O", 0.6971, 0.7505, 0.8847], ["O", 0.0471, 0.6236, 0.2591], ["Sn", 0.8743, 0.3321, 0.4986], ["Sn", 0.7167, 0.1384, 0.4258], ["O", 0.0293, 0.9304, 0.4493], ["O", 0.7504, 0.4654, 0.5469], ["O", 0.922, 0.4592, 0.3794], ["O", 0.9179, 0.393, 0.9079], ["Sc", 0.3738, 0.2048, 0.7552], ["O", 0.8597, 0.7338, 0.4397], ["O", 0.7741, 0.5961, 0.7324], ["O", 0.5667, 0.855, 0.2653], ["O", 0.6111, 0.6689, 0.109], ["Sn", 0.4495, 0.2473, 0.4982], ["Sn", 0.2261, 0.942, 0.1949], ["O", 0.1816, 0.5527, 0.0468], ["O", 0.3345, 0.8913, 0.5304], ["Sn", 0.8935, 0.0044, 0.8725], ["O", 0.47, 0.641, 0.8896], ["O", 0.0466, 0.3402, 0.2302], ["O", 0.7401, 0.3079, 0.356], ["O", 0.1087, 0.2952, 0.4512], ["Sc", 0.6402, 0.4785, 0.1166], ["Sc", 0.727, 0.6822, 0.5718], ["O", 0.122, 0.632, 0.4693], ["Sc", 0.7295, 0.841, 0.3539], ["O", 0.3547, 0.6168, 0.6036], ["O", 0.7764, 0.822, 0.6635], ["Sn", 0.7299, 0.7875, 0.0521], ["O", 0.4748, 0.4309, 0.0768], ["O", 0.7508, 0.3238, 0.111], ["O", 0.1592, 0.8225, 0.0981], ["O", 0.9685, 0.665, 0.6532], ["O", 0.5897, 0.2517, 0.9037], ["O", 0.2245, 0.7984, 0.3108], ["O", 0.5282, 0.5047, 0.2774], ["O", 0.5231, 0.2196, 0.66], ["Sn", 0.126, 0.6328, 0.7229], ["Sn", 0.6573, 0.4779, 0.3933], ["Sn", 0.4088, 0.6993, 0.7374], ["Sn", 0.6437, 0.8763, 0.7566], ["O", 0.3675, 0.6454, 0.1401], ["O", 0.553, 0.3855, 0.4974], ["Sc", 0.0983, 0.4695, 0.3702], ["Sn", 0.6379, 0.3487, 0.6539], ["O", 0.8002, 0.7711, 0.2048], ["Sc", 0.8687, 0.3662, 0.2216], ["O", 0.3751, 0.2895, 0.3574], ["Sc", 0.3499, 0.549, 0.9744], ["O", 0.1139, 0.3083, 0.0074], ["O", 0.9154, 0.5145, 0.1161], ["O", 0.2019, 0.2462, 0.7782], ["Sc", 0.6273, 0.5828, 0.8286], ["Sn", 0.4381, 0.2783, 0.0027], ["O", 0.9826, 0.1455, 0.8616], ["Sn", 0.4977, 0.9867, 0.161], ["O", 0.3159, 0.2915, 0.1341], ["O", 0.3208, 0.8339, 0.7913], ["O", 0.7916, 0.1306, 0.9737], ["O", 0.7627, 0.346, 0.7677], ["O", 0.3702, 0.3887, 0.8742], ["O", 0.7503, 0.5099, 0.248], ["O", 0.3248, 0.3105, 0.6054], ["Sn", 0.0706, 0.1052, 0.4408], ["O", 0.6886, 0.4825, 0.954], ["O", 0.5379, 0.4816, 0.7193], ["O", 0.16, 0.7844, 0.6267], ["Sn", 0.1941, 0.6683, 0.188], ["Sn", 0.634, 0.0796, 0.9432], ["Sc", 0.878, 0.7468, 0.7963], ["O", 0.9121, 0.1733, 0.4227], ["O", 0.8665, 0.8493, 0.9669], ["O", 0.1696, 0.0844, 0.0756], ["Sn", 0.0109, 0.7668, 0.5103], ["O", 0.1558, 0.0889, 0.2902], ["O", 0.4279, 0.7312, 0.3899], ["O", 0.656, 0.6549, 0.4145], ["O", 0.0112, 0.5912, 0.8535], ["Sn", 0.3544, 0.9656, 0.8935]]}, "run_times": ["r²SCAN and HSE06 on the channel's crystal in our DFT code (8 atoms): 8 s on 16 vCPUs (Intel Xeon).", "melt, quench and vibrations of the glass with PET-MAD, 6 runs (112 atoms): 2,767 to 2,899 s each on 4 vCPUs (AMD EPYC).", "r²SCAN relaxation of the glass in our DFT code, 6 runs (112 atoms): 122 to 1,559 s each on 16 vCPUs (AMD EPYC, Intel Xeon).", "levels of the glass in our DFT code, once with HSE06 and twice with dielectric-dependent PBE0, 6 runs (112 atoms): 342 to 696 s each on 16 vCPUs (AMD EPYC, Intel Xeon).", "melt and quench of the insulator on the channel with PET-MAD, 10 runs (278 atoms): 900 to 1,630 s each on 16 vCPUs (AMD EPYC, Intel Xeon).", "r²SCAN relaxation of the stack in our DFT code, 10 runs (374 atoms): 197 to 1,348 s each on 16 vCPUs (Intel Xeon)."]}